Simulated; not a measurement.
{"formula": "PtSO4", "space_group": "P4_2/m", "property": "elastic stiffness", "method": {"name": "r²SCAN, from the stresses under strains of about 1% with the atoms relaxed, at 0 K", "program": "dft", "known_error": "In our tests of r²SCAN on semiconductors and insulators without moments, the bulk modulus was typically 6% from the measured one (167 crystals), and the shear modulus 4%, mostly too high (57)."}, "notes": ["The constants are the independent ones, in Voigt's notation, with x along a and y in the plane of a and b.", "The first three moduli are a polycrystal's, as Hill's means of Reuss's and Voigt's bounds, and they give the sound speeds and the Debye temperature. The hydrostatic bulk modulus is a single crystal's, in the limit of zero pressure. The minimum conductivity is Cahill's estimate of what vibrations alone would carry in the same solid fully disordered, at high temperature, and isn't the crystal's.", "An elastically stable crystal can still have unstable vibrations.", "The values leave out spin–orbit coupling.", "The remaining notes are on the crystal's structure and ground state.", "In our tests on compounds of Rh, Ir, Pd, Pt or Au with oxygen or a halogen, the gap in r²SCAN was typically 30 to 50% narrower than HSE06's, which may itself be too wide.", "With spin–orbit coupling a gap in r²SCAN is usually too narrow, so it needn't be nearer the real one than the gap without."], "caution": "Some of these results are doubtful; see the notes after them.", "structure": {"cell": {"a": 4.321, "c": 8.829}, "sites": [["Pt", "2c", 0, 0.5, 0], ["S", "2e", 0, 0, 0.25], ["O", "8k", 0.1874, 0.2173, 0.1571]], "relaxed_in": "r²SCAN", "starting_structure": "a calculated one from the Open Quantum Materials Database"}, "values": {"bulk_modulus_GPa": 37.3, "shear_modulus_GPa": 17.9, "young_modulus_GPa": 46.2, "poisson_ratio": 0.29, "elastically_stable": true, "elastic_constants_GPa": {"C11": 56.6, "C12": 1.2, "C13": 34.7, "C33": 159, "C44": 15.2, "C66": 9.6, "C16": 7.4}, "density_g_per_cm3": 5.87, "hydrostatic_bulk_modulus_GPa": 28.6, "bulk_modulus_bounds_GPa": [28.6, 46.0], "shear_modulus_bounds_GPa": [14.3, 21.5], "universal_anisotropy_index": 3.1, "bulk_over_shear_modulus": 2.09, "young_moduli_along_x_y_z_GPa": [43.3, 43.3, 118], "linear_compressibilities_along_x_y_z_per_TPa": [18.3, 18.3, -1.7], "longitudinal_sound_speed_km_per_s": 3.23, "transverse_sound_speed_km_per_s": 1.75, "mean_sound_speed_km_per_s": 1.95, "debye_temperature_K": 242, "minimum_lattice_thermal_conductivity_W_per_m_K": 0.65}, "ground_state": {"method": "r²SCAN", "program": "dft", "energy_above_hull_meV_per_atom": 0, "magnetic_order": "none"}, "notes_on_the_results": {"notes": ["The crystal is so anisotropic that its polycrystal's moduli are only a rough guide.", "The remaining notes are on the crystal's structure and ground state.", "An estimate puts this formula's other structure higher. It rests on a stored DFT result in the DFT code's r²SCAN+rVV10, shifted by a fit to the scale of the DFT code's r²SCAN. Only the shift depends on a structure that a learned potential relaxed."]}, "run_times": {"this_property": ["r²SCAN relaxation in a fixed cell for the elastic constants, 5 runs (12 atoms, 128 k-points): from 6 s (2 steps) to 13 s (4 steps) on 16 vCPUs (AMD EPYC), summing to 58 s."]}}